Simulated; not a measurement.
{"formula": "Ba2AuZn3Ge4", "space_group": "P-4m2", "property": "orbital make-up of the electronic states", "method": {"name": "r²SCAN, with Löwdin's projections of the states", "program": "our DFT code", "known_error": "In our tests on 61 crystals, our DFT code and VASP agreed within 0.05 eV on a centre and 1 point on a share nine times in ten, but another choice of orbitals often changes a share by 10 to 60% of itself, and typically moves a centre by 0.1 eV, or by 0.3 for an early metal's d and 0.7 for a metal's p."}, "notes": ["Our DFT code projects the states on free atoms' orbitals, made orthogonal by Löwdin's method, and our own script averages over energy, so counts and shares are approximate.", "A shell's centre is the mean energy of the middle 80% of its filled states, over all its element's atoms, and its marks are the means around their 10% and 90% points. Its count includes its share of the bonds, so a formally empty shell has one too.", "In our tests against measurement (in arXiv:1505.05245 and arXiv:2007.11150), r²SCAN put the d states of Zn and Cd 1.6 to 3.2 eV too high.", "Energies are from the Fermi level, and states are counted down to −12 eV, or −17 for Ba 5p, Zn 3d, Ge 4s and Ge 4p. A shell may have gaps between its marks, so its centre is a mean and needn't be a level. Weight in a distant band can pull a mark far out, and the centre too.", "Densities of states are of both spins, and are converged to about 5%, except beside narrow peaks and in dips. Those at the Fermi level are averaged over about 0.1 eV, so beside a steep edge they take in its tail.", "The rest of the states lies in shells that aren't named, such as most elements' outer s, or in no orbital, as between the atoms. Most metals' empty p shells aren't projected on, so their neighbours' counts and shares take in part of that weight.", "The empty d shell of Ba is projected on for the shares, and not for the counts.", "The d shell of Ba is wide enough to take in part of the neighbours' states, so its weight at the Fermi level can be too high.", "These states are calculated without spin–orbit coupling, which would split Au 5d and Ba 5p."], "structure": {"cell": {"a": 4.527, "c": 10.69}, "sites": [["Ba", "2g", 0, 0.5, 0.2496], ["Au", "1a", 0, 0, 0], ["Zn", "1b", 0.5, 0.5, 0], ["Zn", "2g", 0, 0.5, 0.6274], ["Ge", "1c", 0.5, 0.5, 0.5], ["Ge", "1d", 0, 0, 0.5], ["Ge", "2g", 0, 0.5, 0.8704]], "relaxed_in": "r²SCAN", "starting_structure": "a calculated one from the Alexandria database"}, "values": {"filled_shells": {"Ba 5p": {"electrons_per_atom": 6.0, "centre_eV": -13.41, "lower_mark_eV": -13.6, "upper_mark_eV": -12.2}, "Au 5d": {"electrons_per_atom": 9.7, "centre_eV": -4.77, "lower_mark_eV": -5.7, "upper_mark_eV": -3.1}, "Zn 3d": {"electrons_per_atom": 10.0, "centre_eV": -7.48, "lower_mark_eV": -7.7, "upper_mark_eV": -7.2}, "Ge 4s": {"electrons_per_atom": 1.7, "centre_eV": -8.28, "lower_mark_eV": -10.2, "upper_mark_eV": -3.2}, "Ge 4p": {"electrons_per_atom": 3.6, "centre_eV": -2.6, "lower_mark_eV": -6.7, "upper_mark_eV": -0.6}}, "states_at_the_fermi_level_per_eV_per_atom": 0.31, "mean_states_per_eV_per_atom_in_ranges_from_the_fermi_level": {"−1.5 to 0 eV": 0.45, "−0.3 to 0 eV": 0.29, "0 to 0.3 eV": 0.29, "0 to 1.5 eV": 0.22}, "shares_at_the_fermi_level_percent": {"Ge 4p": 61, "Ba 5d": 17, "Au 5d": 5, "Ge 4s": 4, "Zn 3d": 1, "the rest": 11}, "states_at_the_fermi_level_per_eV_per_atom_of_its_element": {"Ba 5d": 0.26, "Au 5d": 0.15, "Zn 3d": 0.013, "Ge 4s": 0.029, "Ge 4p": 0.47}}, "ground_state": {"method": "r²SCAN", "program": "our DFT code", "energy_above_hull_meV_per_atom": 41, "magnetic_order": "none"}, "notes_on_the_results": {"notes": ["Within 1.5 eV of the Fermi level the density of states, per eV and atom and averaged over about 0.1 eV, is highest (0.60) at −1.05 eV. Within 1.5 eV of the Fermi level it is lowest (0.13) at +1.15 eV."]}, "run_times": {"this_property": ["Our DFT code, r²SCAN single point with density of states, 2 runs (10 atoms, 256 k-points, 1,350-point k-mesh for the density of states): 33 s each on 16 vCPUs (AMD EPYC).", "Of these, the runs added for the analysis of the shells (methods run: r²SCAN) used 8.8 vCPU-minutes.", "Of these, the runs added for the analysis of the Fermi level (methods run: r²SCAN) used 8.8 vCPU-minutes.", "A calculation may also rest on runs that weren't added for it."]}}